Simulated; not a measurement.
{"formula": "NbV3W", "space_group": "C2/m", "property": "plasma frequency and Fermi velocity", "method": {"name": "r²SCAN", "program": "The DFT code and BoltzTraP2 26.3.1", "known_error": "In our tests on 28 metals, its plasma frequencies missed the measured ones by 13% in the median and were mostly too high, most of all in the magnets Fe and FeSn, at 1.7 and 2.6 times the measured."}, "notes": ["BoltzTraP2 interpolated the bands from 8251 irreducible k-points. The sums over the Fermi surface are at 300 K, without spin–orbit coupling. The plasma frequency is Drude's, unscreened. All electrons are taken to have one mean free path λ, which isn't calculated. Correlations that make electrons heavier are left out.", "These are the figures of the magnetic order that is given, and can change much with that order."], "caution": "The crystal's structure or ground state is in some doubt; see the notes after the results.", "values": {"plasma_frequency_eV": 4.87, "rms_fermi_velocity_1e5_m_per_s": 3.3, "resistivity_times_mean_free_path_1e-16_ohm_m2": 7.69, "lowest_plasma_frequency_eV": 4.41, "highest_plasma_frequency_eV": 5.16, "resistivity_times_mean_free_path_along_best_axis_1e-16_ohm_m2": 7.0, "resistivity_times_mean_free_path_along_worst_axis_1e-16_ohm_m2": 8.94, "spin_polarisation_of_current_percent": -2}, "structure": {"cell": {"a": 12.892, "b": 4.297, "c": 5.411, "beta": 98.73}, "sites": [["Nb", "4i", 0.1982, 0, 0.1473], ["V", "4i", 0.002, 0, 0.7498], ["V", "4i", 0.1974, 0, 0.643], ["V", "4i", 0.4047, 0, 0.0506], ["W", "4i", 0.4009, 0, 0.5478]], "relaxed_in": "r²SCAN", "starting_structure": "a calculated one from the Alexandria database"}, "ground_state": {"method": "r²SCAN", "program": "dft", "energy_above_hull_meV_per_atom": 87, "magnetic_order": "ferrimagnetic", "kind_of_order_is_decided_in_this_method": false}, "notes_on_the_results": {"notes": ["The plasma frequency is 5.16 eV at 15° from [10−1], 5.01 at 30° from [101] and 4.41 along b, with a root mean square of 4.87.", "The resistivity times λ is 7.00 × 10⁻¹⁶ Ω m² at 27° from [10−1], 7.38 at 18° from [101] and 8.94 along b, with a harmonic mean of 7.69.", "The mean plasma frequency is 3.41 eV for the majority spin and 3.47 eV for the minority spin, which add in squares. In these sums the two spins have 0.66 and 0.57 states per eV and atom, with root-mean-square velocities of 3.16 and 3.45 × 10⁵ m/s. With one relaxation time, the current's spin polarisation is 2%, in favour of the minority spin.", "The remaining notes are on the crystal's structure and ground state.", "DFT often gives a metal weak moments that the real one lacks, so this one's may not be real."]}, "run_times": {"this_property": ["r²SCAN single point with band energies, 26 runs (10 atoms, 750 k-points, spin-polarised): from 24 s (bands at 164 k-points) to 2.2 min (bands at 634 k-points) on 16 vCPUs, summing to 38 min.", "BoltzTraP2, band interpolation and Boltzmann transport, 4 runs (10 atoms): from 9 s (19 bands, 164 irreducible k-points) to 65 s (21 bands, 2,961 irreducible k-points) on 4 vCPUs (AMD EPYC), summing to 1.7 min.", "BoltzTraP2, band interpolation and Boltzmann transport (10 atoms, 21 bands, 8,251 irreducible k-points): 3.2 min on 32 vCPUs (AMD EPYC).", "Together these used 12 vCPU-hours."]}}